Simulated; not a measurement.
{"formula": "La5Ru3In2", "space_group": "I2_13", "property": "electric field gradients and quadrupole couplings", "method": {"name": "r²SCAN", "program": "dft", "known_error": "In our tests on 74 crystals, 83 quadrupole couplings of various elements lay typically 10% from the measured ones, and within 25% four times in five, though small ones can be far off."}, "notes": ["The gradients are for atoms at rest. Vzz is the tensor's principal value of largest size. A coupling is the size of eQVzz/h, for the isotope's tabulated quadrupole moment Q (Stone, IAEA, INDC(NDS)-0833, 2021). A site's number counts its element's sites in the structure's order.", "Spin–orbit coupling is left out, which can move the gradients at and beside In. In our tests it moved some heavy elements' by next to nothing, and Bi's in Bi₂Se₃ by over half."], "caution": "Some of these results are doubtful; see the notes after them.", "values": {"sites": {"La1": {"Vzz_1e21_V_per_m2": -4.94, "asymmetry": 0.0, "isotope": "139La", "quadrupole_coupling_size_MHz": 24.6, "highest_NQR_line_MHz": 5.28}, "La2": {"Vzz_1e21_V_per_m2": -10.8, "asymmetry": 0.91, "isotope": "139La", "quadrupole_coupling_size_MHz": 53.6, "highest_NQR_line_MHz": 10.5}, "Ru": {"Vzz_1e21_V_per_m2": -15.3, "asymmetry": 0.69, "isotope": "101Ru", "quadrupole_coupling_size_MHz": 170, "highest_NQR_line_MHz": 47.3}, "In": {"Vzz_1e21_V_per_m2": 10.8, "asymmetry": 0.0, "Vzz_axis": "along ⟨111⟩", "isotope": "115In", "quadrupole_coupling_size_MHz": 202, "highest_NQR_line_MHz": 33.6}}}, "structure": {"cell": {"a": 10.131}, "sites": [["La", "8a", 0.1006, 0.1006, 0.1006], ["La", "12b", 0.4372, 0, 0.25], ["Ru", "12b", 0.8839, 0, 0.25], ["In", "8a", 0.293, 0.293, 0.293]], "relaxed_in": "r²SCAN", "starting_structure": "a guess, made by putting other elements into another crystal's structure, and relaxing or resizing it with learned potentials"}, "ground_state": {"method": "r²SCAN", "program": "dft", "energy_above_hull_meV_per_atom": 0, "magnetic_order": "none"}, "notes_on_the_results": {"notes": ["Among the atoms of In, Vzz lies along 4 different directions.", "By Löwdin's projections, In's p orbital along the axis of Vzz holds 0.71 electrons, and the two across it 0.76 each on average. These counts move charge from anions to cations, so they compare only between sites with like neighbours, and to about 0.03 electron. In our tests an imbalance of under 0.2 electron followed the gradient poorly.", "At La1, La2 and Ru, a coarser mesh of k-points may change the gradient by up to a quarter, or by 0.04 × 10²¹ V/m² where it is small.", "Where the asymmetry is near 1, Vzz's sign and axis say little."]}, "run_times": {"this_property": ["r²SCAN single point with electric field gradients, 2 runs (20 atoms): 23 s (8×8×8 k-mesh) and 39 s (6×6×6 k-mesh) on 16 vCPUs.", "r²SCAN single point (20 atoms, 6×6×6 k-mesh): 41 s on 16 vCPUs (Intel Xeon).", "Together these used 27 vCPU-minutes."]}}